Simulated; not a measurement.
{"material": "amorphous Ga₇₉Si₂₁ oxide", "nominal_atomic_percent": {"Ga": 30.33, "O": 61.61, "Si": 8.06}, "how_its_cells_were_made": "The learned potential PET-MAD-S 1.6 cooled 6 melts of about 99 atoms (starting temperature 3600 to 4000 K) at 79 to 89 K/ps, with its pressure corrected to DFT's, to 45% of their starting temperature, and then to 300 K in a few ps. VASP, in r²SCAN+rVV10 without spin, then relaxed each glass's atoms and volume at 0 K. Springs kept the hot anions from pairing. So fast a quench leaves more disorder than a real glass has, and the composition may really crystallise or unmix.", "cells": 6, "density": {"method": "The volume that VASP's r²SCAN+rVV10 gave after the learned potential's quench.", "known_error": "It was 4% from the measured density (root mean square) in 45 oxide glasses and dense films.", "g_per_cm3": 4.42}, "thermal_conductivity": {"method": "Calculated by the harmonic theory of Allen and Feldman, in r²SCAN+rVV10 without spin, by our plane-wave PAW DFT code. That relaxed each cell's atoms again at its volume, to 0.003 eV/Å, and found its force constants by perturbation theory, at 500 eV and Γ. They were interpolated to 4×4×4 wavevectors, with the long-ranged forces of the Born charges. A mode's diffusivity sums its couplings to the others by the heat flux, and we gave that sum's delta function a Gaussian's standard deviation of 1.2 meV, which is four spacings of the lower half of the modes. The modes have Bose–Einstein statistics, and the structure is frozen at every temperature. Anharmonicity, the long free paths of sound waves, any electrons' heat and a film's interfaces are left out.", "known_error": "It usually reads low, and it failed its check on films. For about 55 bulk oxide glasses at room temperature, it gave a median 0.8 of the measured value, and 0.65 to 1.1 for eight in ten. About a quarter of those were measured as diffusivities, which we multiplied by our own heat capacities. For 19 oxide and nitride films the median was 0.8 too, but that range was 0.5 to 1.6, and it predicted the changes between one laboratory's films no better than assuming none. In–Zn and In–Ga–Zn oxides read 0.45 to 0.75, and no oxide of Hf or Zr could be checked. Other temperatures are nearly unchecked, and the cold values can be much lower still, as Si₃N₄'s was at 100 K.", "numerical_tests": "In tests on three to fourteen oxide cells each, other k-points, a higher cutoff or HSE06 moved the value at 300 K by under 2%. Twice the atoms moved Al₂O₃'s by 2%, and SiO₂'s by −1 ± 8%. VASP's force constants, with our own sum, agreed within 3% in two cells.", "at_300_k_w_per_m_k": 0.763, "its_standard_error_over_the_cells": 0.02, "by_cell_at_300_k_w_per_m_k": {"1": 0.733, "2": 0.765, "3": 0.701, "4": 0.794, "5": 0.807, "6": 0.779}, "thermal_diffusivity_at_300_k_mm2_per_s": 0.328, "by_temperature_w_per_m_k": {"100 K": 0.43, "150 K": 0.569, "200 K": 0.658, "250 K": 0.72, "300 K": 0.763, "400 K": 0.819, "500 K": 0.85, "600 K": 0.87}}, "minimum_thermal_conductivity": {"method": "Cahill and Pohl's formula, for comparison, with the speeds of sound from Voigt's averages of VASP's r²SCAN+rVV10 elastic constants. For those a learned potential proposed how the ions follow a strain.", "known_error": "For about 75 oxides and nitrides, the value at 300 K was a median 1.0 times the measured one, and 0.7 to 1.6 for eight in ten. Such cells' Young's moduli average about a fifth under the measured ones, so the speeds are probably a tenth low.", "longitudinal_and_transverse_speeds_km_per_s": [5.43, 2.87], "at_300_k_w_per_m_k": 1.0, "at_high_temperature_w_per_m_k": 1.2}, "thermodynamics": {"method": "Our harmonic sums over the same r²SCAN+rVV10 modes of our DFT code, at constant volume.", "known_error": "They weren't checked against measurements. They leave out anharmonicity, expansion, the glass transition and the configurational entropy.", "heat_capacity_j_per_g_k": {"100 K": 0.213, "150 K": 0.321, "200 K": 0.407, "250 K": 0.475, "300 K": 0.527, "400 K": 0.599, "500 K": 0.643, "600 K": 0.671}, "vibrational_entropy_at_300_k_j_per_k_and_mole_of_atoms": 17.9, "zero_point_energy_mev_per_atom": 79.3}, "vibrations": {"method": "Our sums over the same harmonic r²SCAN+rVV10 modes and Allen–Feldman diffusivities of our DFT code, with the cells pooled. A participation ratio is 1 where all atoms share a mode's energy equally.", "known_error": "They weren't checked against measurements. In four cells of various glasses, VASP's wavenumbers agreed within about 5 cm⁻¹ (root mean square). So small a cell describes the lowest band poorly, and overstates a localised mode's participation ratio.", "columns": ["per cent of the modes", "their mean diffusivity in mm²/s", "per cent of the conductivity at 300 K", "their mean participation ratio at Γ", "per cent of the infrared intensity at Γ, by the Born charges of every cell"], "by_wavenumber_per_cm": {"0 to 100": [7.2, 0.668, 20.8, 0.34, 0.8], "100 to 200": [18.2, 0.452, 34.2, 0.38, 3.6], "200 to 300": [16.2, 0.346, 21.7, 0.41, 8.0], "300 to 400": [12.5, 0.218, 9.5, 0.37, 9.1], "400 to 500": [9.1, 0.142, 3.9, 0.24, 10.6], "500 to 600": [9.9, 0.174, 4.3, 0.24, 17.3], "600 to 700": [9.2, 0.181, 3.4, 0.19, 14.5], "700 to 800": [6.0, 0.121, 1.2, 0.11, 8.0], "800 to 900": [4.3, 0.086, 0.5, 0.06, 8.8], "900 to 1000": [3.7, 0.069, 0.2, 0.06, 6.7], "1000 to 1100": [2.6, 0.088, 0.2, 0.05, 8.2], "1100 to 1200": [0.9, 0.149, 0.1, 0.04, 3.8], "1200 to 1300": [0.1, 0.065, 0.0, 0.02, 0.5]}}, "dielectric_response": {"method": "Perturbation theory in r²SCAN+rVV10 by our DFT code, on a shifted 2×2×2 mesh, with the ions' part from the harmonic modes at Γ. One soft mode can dominate that part in a cell, so these are medians over every cell.", "known_error": "These weren't themselves checked against measurements. In 356 oxide cells both constants were a median 2% above those of a method in VASP, whose static constant erred by about 25% against measured oxides. That one was 1.6 to 1.8 times too high for five of nine films with much La or Zr, and only 0.4 to 0.6 of the four highest measured constants, those of Nb₂O₅, SrTa₂O₆, LaLuO₃ and a bismuth borate.", "electronic_dielectric_constant": 3.13, "static_dielectric_constant": 9.35, "mean_born_charges_e": {"Ga": 2.91, "O": -1.86, "Si": 3.24}}, "run_times": ["r²SCAN+rVV10 relaxation, perturbation theory with a field and Allen–Feldman sums in our DFT code, 6 runs (99 atoms): 551 to 666 s each on 16 vCPUs (AMD EPYC)."]}